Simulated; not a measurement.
{"formula": "Fe3Al2Si3O12", "space_group": "Cc", "property": "Bader charges", "method": {"name": "r²SCAN+U (U = 2.5 eV on Fe), with Bader's analysis of the density", "program": "our DFT code", "known_error": "In our tests on over 100 crystals, our DFT code's and VASP's mean charges of an element differed by 0.01 e in the median, and by about 0.3 e at most, in perchlorates, where our DFT code's match a calculation with all the electrons."}, "notes": ["A Bader charge is not an oxidation state: in a salt it's usually smaller, and in an alloy it also counts how the atoms share the space.", "Our own script averages the atoms' charges, and gives any maximum of the density on a bond between two like atoms of a non-metal or metalloid to those atoms.", "The remaining notes are on the crystal's structure and ground state.", "The measured crystal that matches it was made under high pressure, and may be only metastable at normal pressure.", "In our tests on oxides, the gap in r²SCAN with a U missed measured ones by 0.5 eV on average, and was about as often too wide as too narrow.", "r²SCAN+U can choose the wrong magnetic order, or give one to a crystal that really has none.", "With a U, an order of the d orbitals can distort a crystal far more than it really does."], "caution": "The crystal's structure or ground state is in some doubt; see the notes after the results.", "structure": {"cell": {"a": 16.314, "b": 11.537, "c": 11.535, "beta": 134.99}, "sites": [["Fe", "4a", 0, 0.0018, 0], ["Fe", "4a", 0.0002, 0.4979, 0.2502], ["Fe", "4a", 0.123, 0.2524, 0.2493], ["Fe", "4a", 0.2464, 0.375, 0.6198], ["Fe", "4a", 0.2509, 0.1249, 0.125], ["Fe", "4a", 0.3731, 0.2479, 0.9995], ["Al", "4a", 0.2479, 0.0009, 0.373], ["Al", "4a", 0.2488, 0.4985, 0.8726], ["Al", "4a", 0.4965, 0.2512, 0.8723], ["Al", "4a", 0.499, 0.2497, 0.3744], ["Si", "4a", 0.123, 0.2495, 0.7472], ["Si", "4a", 0.2474, 0.125, 0.6235], ["Si", "4a", 0.2483, 0.375, 0.1239], ["Si", "4a", 0.373, 0.2504, 0.4973], ["Si", "4a", 0.4971, 0.0003, 0.9971], ["Si", "4a", 0.4969, 0.4997, 0.2469], ["O", "4a", 0.0324, 0.1994, 0.5598], ["O", "4a", 0.0327, 0.2982, 0.7548], ["O", "4a", 0.0447, 0.4024, 0.453], ["O", "4a", 0.0464, 0.0972, 0.8874], ["O", "4a", 0.0947, 0.0486, 0.2544], ["O", "4a", 0.0952, 0.4531, 0.1863], ["O", "4a", 0.1502, 0.2163, 0.4777], ["O", "4a", 0.1505, 0.2855, 0.076], ["O", "4a", 0.1983, 0.0338, 0.6712], ["O", "4a", 0.2003, 0.4657, 0.9779], ["O", "4a", 0.2125, 0.3471, 0.7864], ["O", "4a", 0.2144, 0.1526, 0.8874], ["O", "4a", 0.2813, 0.3477, 0.4532], ["O", "4a", 0.2829, 0.1527, 0.3581], ["O", "4a", 0.296, 0.0347, 0.5741], ["O", "4a", 0.2984, 0.4656, 0.2707], ["O", "4a", 0.3449, 0.2151, 0.7704], ["O", "4a", 0.3453, 0.2831, 0.173], ["O", "4a", 0.4001, 0.0489, 0.9914], ["O", "4a", 0.4002, 0.4488, 0.0601], ["O", "4a", 0.4467, 0.4026, 0.7862], ["O", "4a", 0.4489, 0.0975, 0.3583], ["O", "4a", 0.4637, 0.2025, 0.686], ["O", "4a", 0.4643, 0.2995, 0.4918]], "relaxed_in": "r²SCAN+U (U = 2.5 eV on Fe)", "starting_structure": "a measured one from the Crystallography Open Database"}, "values": {"mean_charges_e": {"Fe": 1.52, "Al": 2.61, "Si": 3.31, "O": -1.64}, "mean_basin_volumes_Å3": {"Fe": 9.6, "Al": 3.1, "Si": 2.8, "O": 12.4}}, "ground_state": {"method": "r²SCAN+U", "program": "our DFT code", "energy_above_hull_meV_per_atom": 0, "magnetic_order": "ferrimagnetic", "kind_of_order_is_decided_in_this_method": false}, "notes_on_the_results": {"notes": ["The remaining notes are on the crystal's structure and ground state.", "The crystal's structure is within 0.1 Å of space group Ia-3d.", "The crystal's relaxation began in space group Ia-3d with 80 atoms in the primitive cell, and didn't keep that symmetry.", "The magnetic order is undecided, since the lowest states are too close to rank with confidence. Its opposed Fe moments are equal, as in an antiferromagnet, and it counts as ferrimagnetic only because no symmetry relates their sites."]}, "run_times": {"this_property": ["Our DFT code, r²SCAN+U single point with Bader charges (80 atoms, 60 k-points, spin-polarised): 9.4 min on 16 vCPUs (AMD EPYC)."]}}